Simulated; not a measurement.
{"formula": "SrAg2V4O12", "space_group": "P4/nbm", "property": "Seebeck coefficient against doping and temperature", "of": {"carriers": "electrons"}, "method": {"name": "Boltzmann equation at a constant relaxation time, on HSE06's bands with spin–orbit coupling, as our own script fitted them to its levels and r²SCAN's", "program": "The DFT code and BoltzTraP2 26.3.1", "known_error": "In our only tests with gaps over 1 eV in r²SCAN, on three oxides and TiCoSb, whose gaps reach 2.2 eV, it fell short of all 14 measured coefficients, typically by a third. Our checks add no k-points between the lines that a note describes, so a value can occasionally be off by several times what they show, above all where many bands cross near an edge, as in a supercell."}, "notes": ["Each mass is that of one parabolic band with as many electrons and the same conductivity or Seebeck coefficient.", "The values without an axis are for grains of all orientations side by side.", "While one sign of carrier conducts, the coefficient depends on how the relaxation time changes with energy, and not on its length. The second set of values has scattering in proportion to the density of states, which in doped crystals missed measurements by more, nearly always falling short, and sometimes had the wrong sign.", "The highest power factor is sought among the dopings of 10¹⁷ to 10²¹ per cm³ that give the coefficient the carriers' own sign, and leave the Fermi level within 0.5 eV of the gap.", "Doping only moves the Fermi level in the static crystal's bands, which is crude at 10²¹ per cm³. Phonon drag and polarons are left out, and whether the crystal can be so doped or so heated isn't calculated.", "The remaining notes are on the crystal's structure and ground state.", "r²SCAN puts Cu's and Ag's filled d levels too high, so such a compound's gap is typically 0.8 to 1.5 eV too narrow, and can close."], "caution": "Some of these results are doubtful; see the notes after them.", "structure": {"origin_choice": 2, "cell": {"a": 10.543, "c": 4.976}, "sites": [["Ag", "4e", 0, 0, 0], ["Sr", "2a", 0.25, 0.25, 0], ["V", "8l", 0.5332, 0.25, 0.5], ["O", "8m", 0.1336, 0.8664, 0.3458], ["O", "16n", 0.0529, 0.1796, 0.2652]], "relaxed_in": "r²SCAN", "starting_structure": "a calculated one from the Materials Project"}, "values": {"net_doping_per_cm3": [1e+18, 1e+19, 1e+20, 1e+21], "seebeck_coefficient_microvolt_per_K": {"300 K": [-744, -546, -347, -148], "600 K": [-799, -600, -402, -203], "900 K": [-826, -628, -429, -230]}, "seebeck_coefficient_with_scattering_by_density_of_states_microvolt_per_K": {"300 K": [-718, -520, -321, -120], "600 K": [-777, -579, -380, -182], "900 K": [-811, -612, -414, -215]}, "seebeck_coefficient_by_axis_microvolt_per_K": {"a": {"300 K": [null, null, null, null], "600 K": [null, null, null, null], "900 K": [null, null, null, null]}, "c": {"300 K": [-735, -536, -338, -136], "600 K": [-786, -587, -389, -189], "900 K": [-815, -616, -418, -218]}}, "conductivity_over_relaxation_time_1e18_per_ohm_m_s": {"300 K": [null, null, null, null], "600 K": [null, null, null, null], "900 K": [null, null, null, null]}, "conductivity_over_relaxation_time_by_axis_1e18_per_ohm_m_s": {"a": {"300 K": [null, null, null, null], "600 K": [null, null, null, null], "900 K": [null, null, null, null]}, "c": {"300 K": [0.0048, 0.048, 0.47, 4.0], "600 K": [0.0025, 0.025, 0.25, 2.2], "900 K": [0.0017, 0.017, 0.16, 1.5]}}, "fermi_level_above_the_conduction_band_bottom_eV": {"300 K": [-0.18, -0.12, -0.06, 0.01], "600 K": [-0.4, -0.28, -0.17, -0.04], "900 K": [-0.65, -0.47, -0.29, -0.1]}, "conductivity_mass_in_electron_masses": {"300 K": [null, null, null, null], "600 K": [null, null, null, null], "900 K": [null, null, null, null]}, "seebeck_mass_in_electron_masses": {"300 K": [7.0, 7.0, 6.9, 6.0], "600 K": [5.3, 5.3, 5.3, 4.9], "900 K": [4.4, 4.4, 4.4, 4.1]}, "highest_power_factor_over_relaxation_time_1e10_W_per_m_K2_s": {"300 K": null, "600 K": null, "900 K": null}, "doping_at_that_power_factor_per_cm3": {"300 K": null, "600 K": null, "900 K": null}, "seebeck_coefficient_at_that_power_factor_microvolt_per_K": {"300 K": null, "600 K": null, "900 K": null}, "gap_of_these_bands_eV": 3.29}, "ground_state": {"method": "r²SCAN", "program": "dft", "energy_above_hull_meV_per_atom": 0, "magnetic_order": "none"}, "notes_on_the_results": {"notes": ["The electrons are so heavy that they may hop rather than move in bands, which the calculation assumes.", "The bands are r²SCAN's, corrected by a fit to HSE06's own levels at 18 k-points. Near the edges the fit misses a point that is left out of it by about 4 meV, on average.", "The bands have a gap of 3.29 eV, against a gap of 2.15 eV in r²SCAN with spin–orbit coupling.", "Within 0.3 eV of their bottom, the conduction bands have minima at Z (one valley), at Γ (one valley, 0.03 eV higher), at R (2 valleys, 0.03 eV higher), at a point near k = (0.5, 0.5, 0.22) (2 valleys, 0.10 eV higher) and further off at other points. Here k is in the reciprocal axes of the conventional cell. Valleys with a barrier of under 15 meV between them count as one. Where two bands cross, the interpolation can make the crossing look like a valley.", "The sums count the calculated bands' states within 1.2 eV of the band edges, with BoltzTraP2's limit on the Fermi function's argument (fd._FD_XMAX) set to 60. For the second set, our script finds the mean squared velocity at each energy in bins of 0.005 meV, on up to eight randomly shifted k-meshes.", "BoltzTraP2 interpolated the bands from 77 k-points that symmetry leaves distinct, and misses further points near the edges by about 1 meV. The crystal's lattice planes lie up to 10.5 Å apart, so each k-point near a band edge was put on a line of 12 across the zone, at right angles to those planes. As a check, the sums were repeated with lines of half as many, with other random shifts. That changes the given tables of Seebeck coefficients and conductivities by 3% or less, with a coefficient's size taken as at least 86 μV/K and at most 500. Any that it changes by over 5%, or doesn't give, is null, as is an axis's coefficient wherever its conductivity is. So is any mass or power factor that rests on one, or itself changes by over 10%, or whose best doping isn't settled."]}, "run_times": {"this_property": ["r²SCAN+SOC single point with band energies, 4 runs (38 atoms, 24 k-points): from 31 s (bands at 5 k-points) to 82 s (bands at 24 k-points) on 16 vCPUs, summing to 3.5 min.", "Gaussian-process model of a hybrid's correction to the bands, 3 runs: 1 to 2 s each on 4 vCPUs (AMD EPYC), summing to 4 s.", "HSE06+SOC single point with band energies, 3 runs (38 atoms, 8 k-points, light settings): from 3.0 min (bands at 4 k-points) to 5.2 min (bands at 5 k-points) on 32 vCPUs (Intel Xeon), summing to 12 min.", "r²SCAN+SOC single point with band energies, 2 runs (38 atoms, 24 k-points): 3.0 min (bands at 32 k-points) and 7.2 min (bands at 33 k-points) on 16 vCPUs (Intel Xeon).", "BoltzTraP2, band interpolation and Boltzmann transport, 2 runs (38 atoms, 28 bands): 14 s (77 irreducible k-points) and 17 s (40 irreducible k-points) on 4 vCPUs (AMD EPYC).", "BoltzTraP2, band interpolation and search for valleys (38 atoms, 28 bands, 18 irreducible k-points): 2 s on 4 vCPUs (AMD EPYC).", "Together these used 10 vCPU-hours."]}}